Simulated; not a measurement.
{"formula": "Ag2ZrF7", "space_group": "C2/c", "property": "band gap", "method": {"name": "HSE06, without phonons or spin–orbit coupling", "program": "dft", "known_error": "We have no test on such magnets, and in our tests on 44 magnetic insulators of 3d metals HSE06 missed the measured gap by 0.7 eV on average."}, "notes": ["The least direct gap is taken within one spin.", "Coordinates of k are in the reciprocal axes of the conventional cell.", "The remaining notes are on the crystal's structure and ground state.", "r²SCAN can choose the wrong magnetic order, or give one to a crystal that really has none."], "caution": "The crystal's structure or ground state is in some doubt; see the notes after the results.", "values": {"band_gap_eV": 0.76, "gap_type": "indirect", "valence_top_at": "zone-boundary point k = (1, 0, 0)", "conduction_bottom_at": "Γ", "least_direct_gap_eV": 0.91, "least_direct_gap_at": "Γ", "sizes_of_the_largest_moments_within_atomic_spheres_μB": {"Ag": 0.32, "F": 0.18}}, "structure": {"cell": {"a": 11.917, "b": 6.282, "c": 7.421, "beta": 120.16}, "sites": [["Ag", "8f", 0.1642, -0.004, 0.228], ["Zr", "4e", 0, 0.5062, 0.25], ["F", "4e", 0, 0.8852, 0.25], ["F", "8f", 0.076, 0.3576, 0.0548], ["F", "8f", 0.1218, 0.2631, 0.4207], ["F", "8f", 0.1845, 0.3681, 0.8259]], "relaxed_in": "r²SCAN", "starting_structure": "a calculated one from the Alexandria database"}, "ground_state": {"method": "r²SCAN", "program": "dft", "energy_above_hull_meV_per_atom": 16, "band_gap_eV": 0.34, "magnetic_order": "ferromagnetic", "kind_of_order_is_decided_in_this_method": false}, "notes_on_the_results": {"notes": ["Both edges belong to the minority spin.", "The remaining notes are on the crystal's structure and ground state.", "The magnetic order is undecided, since the lowest states are too close to rank with confidence.", "The gap depends on the order: in r²SCAN and on the same k-points, another state, with opposed spins and no net moment, has a gap that is 0.12 eV wider."]}, "run_times": {"this_property": ["HSE06 single point with band energies (20 atoms, 30 k-points, bands at 4 k-points, spin-polarised): 77 s on 16 vCPUs (AMD EPYC).", "PBEsol+U single point, 2 runs (20 atoms, 16 k-points, spin-polarised): 6 to 9 s each on 4 vCPUs (AMD EPYC).", "PBEsol+U search for the lowest filling of the orbitals (20 atoms, 16 k-points, spin-polarised, light settings): 18 s on 4 vCPUs (Intel Xeon Platinum 8259CL).", "HSE06 single point with band energies (20 atoms, 30 k-points, bands at 4 k-points, spin-polarised): 4.5 min on 16 vCPUs (AMD EPYC).", "Together these used 95 vCPU-minutes."]}}